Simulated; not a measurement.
{"material": "amorphous Sn₁₅As₁₃Ge₇Se₆₅", "family": "selector and phase-change alloys", "design": {"base": "Se", "second": "Sn", "second_percent": 15, "third": "Ge", "third_percent": 7, "fourth": "As", "fourth_percent": 13}, "nominal_atomic_percent": {"As": 13.0, "Ge": 7.0, "Se": 65.0, "Sn": 15.0}, "method": "One cell of this glass, which learned potentials quenched from the melt and DFT then relaxed. One cell's values scatter about the glass's. The melts were cooled under a load, which was chosen to bring six trial glasses near their measured densities. So fast a quench leaves more disorder than a real glass has, and the composition may really crystallise or unmix. VASP then calculated the cells in r²SCAN+rVV10 at one k-point, without spin. A cell counts as relaxed if no force is over 0.15 eV/Å. A learned potential proposes how the ions follow a strain or a field, and directions in which it slides are pinned. That can leave one cell's modulus a fifth too high. The moduli are Voigt's averages, an upper bound. Neighbours are counted within 0.4 Å of the sum of their covalent radii but not across four-membered rings, and their means are over the atoms. The mean bond length averages each kind of bond's median. The formation energy is from the elements' crystals and molecules, whose runs had their own cutoff and k-meshes, with no correction. The electrons' responses are plain r²SCAN's. The spectrum is of independent electrons on a finer mesh, with the empty bands raised by HSE06's shift. Tauc's line is fitted where α is 100,000 to 400,000 per cm. The index is at 1550 nm, from that spectrum alone. The index leaves out the defects' absorption, below the Tauc gap or under 0.25 eV in r²SCAN. A nearly gapless cell's index can be a fifth from the others'.", "check_against_measurements": {"summary": "Against measurements on chalcogenide films and glasses, this method's mean error, and its root-mean-square error in a change, were: density 3% low and 4% (32 cases, and 1 with no value); Young's modulus 14% low and 20% (32 cases); index 7% high and 11% (18 cases); dielectric constant κ 4% high and 24% (8 cases, and 2 with no value); Tauc gap 22% low and 29% (27 cases). Over amorphous materials of all sorts, they were 1% high and 2% for 50 bond lengths, and 1% high and 13% for 53 coordination numbers. Between like materials the Tauc gap did no better than predicting no change. There were too few cases to judge dielectric constant κ. No formation energy or thermal conductivity was compared.", "properties": {"density": {"bar": "met", "least_change_taken_as_resolved": "10%"}, "Young's modulus": {"bar": "missed, with an error in a change of 20%, against a bar of 13% and 44% for predicting no change", "least_change_taken_as_resolved": "22%"}, "refractive index": {"bar": "missed, with an error in a change of 11%, against a bar of 3.5% and 22% for predicting no change", "least_change_taken_as_resolved": "13%"}, "mean bond length": {"bar": "missed, with an error in a change of 2.7% among films, against a bar of 2% and 22% for predicting no change", "least_change_taken_as_resolved": "4%"}, "mean coordination number": {"bar": "missed, with an error in a change of 13% (15% among films), against a bar of 10% and 69% for predicting no change", "least_change_taken_as_resolved": "17%"}}, "failed": {"Tauc gap, between like materials": "an error in a change of 29%, against a bar of 9% and 24% for predicting no change"}}, "atoms_in_the_cell": {"As": 14, "Ge": 7, "Se": 66, "Sn": 15}, "density_g_per_cm3": 4.623, "youngs_modulus_gpa": 14.967, "mean_coordination": 2.588, "mean_bond_length_angstrom": 2.486, "formation_energy_ev_per_atom": -0.18, "static_dielectric_constant": 12.642, "refractive_index": 2.773, "tauc_gap_ev": 1.342, "bulk_modulus_gpa": 12.962, "shear_modulus_gpa": 5.723, "electronic_dielectric_constant": 7.312, "hse06_gap_between_levels_at_gamma_ev": 1.126, "failures": [], "structure_from_the_learned_potential": {"cubic_cell_side_angstrom": 14.344, "positions_angstrom": {"As": [[10.044, 10.777, 8.721], [4.367, 5.524, 11.307], [7.102, 9.558, 2.424], [8.322, 3.429, 7.222], [1.01, 2.7, 7.254], [4.973, 1.333, 2.505], [10.725, 4.68, 3.154], [0.554, 13.173, 2.602], [6.344, 8.9, 12.896], [13.084, 13.579, 13.81], [14.106, 9.336, 2.704], [3.609, 6.498, 13.452], [11.914, 13.295, 3.631], [1.113, 3.219, 2.226]], "Ge": [[13.307, 1.653, 5.081], [11.764, 7.589, 8.808], [7.19, 0.25, 0.164], [5.482, 12.301, 13.469], [2.88, 10.517, 7.276], [1.977, 2.762, 10.46], [4.369, 4.81, 4.924]], "Se": [[0.032, 2.018, 9.339], [3.703, 9.563, 5.275], [1.214, 4.852, 4.026], [5.908, 7.59, 3.222], [5.474, 3.587, 1.722], [4.941, 0.275, 13.723], [0.341, 7.807, 4.511], [9.046, 5.716, 1.713], [11.359, 8.908, 6.867], [6.886, 4.425, 8.885], [0.173, 4.968, 0.805], [0.285, 9.632, 11.422], [7.39, 7.945, 6.984], [8.786, 11.802, 10.595], [13.066, 5.154, 11.288], [11.255, 12.222, 12.972], [12.395, 7.72, 2.081], [10.258, 5.819, 5.223], [3.759, 9.037, 8.93], [5.108, 1.304, 4.912], [7.366, 0.576, 10.82], [5.996, 12.05, 7.568], [1.825, 11.406, 3.638], [7.833, 12.421, 13.807], [6.695, 11.152, 4.138], [9.026, 12.132, 6.968], [13.367, 2.084, 2.719], [11.241, 1.674, 11.706], [4.557, 10.842, 0.747], [7.587, 1.213, 6.95], [11.355, 0.432, 5.521], [0.581, 11.007, 7.505], [4.579, 11.828, 11.329], [3.74, 12.655, 7.806], [9.583, 2.552, 3.473], [3.656, 5.702, 6.993], [10.482, 2.726, 8.503], [6.716, 4.386, 4.927], [11.417, 8.697, 10.912], [6.76, 8.28, 10.417], [9.94, 6.126, 8.927], [13.995, 6.928, 8.449], [3.644, 1.558, 9.291], [12.057, 11.181, 4.719], [7.132, 0.283, 2.53], [9.765, 12.915, 2.678], [3.224, 2.713, 4.889], [3.157, 5.93, 3.164], [8.464, 2.073, 13.791], [9.276, 8.796, 3.314], [2.147, 5.12, 10.362], [13.359, 3.706, 6.228], [11.75, 2.379, 13.884], [0.851, 0.589, 6.034], [2.145, 14.074, 1.113], [11.971, 12.192, 8.878], [1.41, 8.528, 1.07], [5.974, 6.85, 13.968], [1.641, 2.145, 12.729], [3.134, 8.504, 12.284], [5.095, 3.534, 12.393], [8.663, 8.862, 13.531], [13.611, 11.793, 1.044], [0.215, 13.435, 11.901], [8.981, 5.066, 12.31], [11.933, 8.527, 14.297]], "Sn": [[14.189, 7.616, 13.223], [8.016, 3.343, 1.65], [9.35, 11.141, 4.507], [9.174, 7.448, 11.353], [13.914, 8.835, 6.678], [1.941, 10.662, 13.732], [4.853, 7.935, 6.867], [6.491, 10.943, 9.88], [7.874, 6.757, 4.703], [9.177, 0.284, 8.892], [3.933, 12.718, 2.673], [10.752, 4.055, 10.731], [5.887, 2.484, 10.206], [13.89, 3.556, 13.132], [12.957, 11.568, 11.179]]}}, "structure_relaxed_by_dft": {"cubic_cell_side_angstrom": 14.535, "positions_angstrom": {"As": [[10.015, 10.708, 9.242], [4.496, 5.293, 11.225], [7.585, 10.115, 2.594], [8.631, 3.26, 7.156], [1.378, 2.773, 7.163], [5.026, 1.419, 2.56], [10.741, 4.632, 3.265], [0.5, 13.832, 2.825], [6.446, 8.598, 13.242], [12.22, 13.488, 14.342], [13.727, 9.293, 2.897], [3.768, 5.857, 13.519], [12.17, 13.831, 4.045], [1.509, 3.698, 1.681]], "Ge": [[13.892, 2.236, 4.798], [11.851, 7.692, 8.924], [7.247, 0.181, 0.231], [5.496, 12.316, 13.909], [2.764, 10.635, 7.542], [2.187, 2.545, 10.317], [4.484, 5.242, 4.681]], "Se": [[0.275, 1.853, 9.107], [3.616, 9.888, 5.451], [1.477, 5.524, 3.269], [6.47, 7.995, 3.007], [5.543, 3.55, 1.465], [5.009, 0.126, 13.918], [0.082, 7.911, 4.662], [9.491, 5.582, 1.43], [11.402, 9.155, 7.079], [7.072, 4.235, 8.728], [0.343, 5.132, 0.08], [0.399, 9.819, 11.717], [7.344, 8.217, 7.111], [8.864, 11.773, 11.109], [13.236, 4.971, 10.982], [11.279, 11.309, 13.793], [12.727, 7.253, 2.002], [10.28, 6.1, 5.138], [3.586, 8.991, 9.085], [5.048, 1.753, 4.955], [7.501, 0.288, 10.731], [5.864, 12.068, 8.003], [1.571, 11.947, 3.843], [7.859, 12.479, 14.216], [6.912, 11.525, 4.416], [8.795, 11.928, 7.524], [13.93, 2.667, 2.42], [11.396, 1.58, 11.775], [4.408, 10.999, 0.997], [7.904, 1.012, 6.869], [11.794, 1.309, 5.371], [0.469, 11.195, 7.671], [4.595, 11.41, 11.896], [3.626, 12.707, 8.273], [9.401, 2.616, 3.49], [3.659, 5.941, 6.788], [10.701, 2.706, 8.468], [6.766, 4.686, 4.776], [11.593, 8.562, 11.175], [6.782, 8.294, 10.716], [9.993, 6.247, 8.999], [14.103, 7.104, 8.518], [3.864, 1.447, 9.054], [12.048, 12.075, 5.65], [7.147, 0.307, 2.611], [10.042, 13.442, 3.051], [3.228, 3.203, 4.555], [3.552, 6.579, 2.902], [8.648, 1.88, 13.979], [9.691, 9.423, 3.619], [2.257, 4.917, 10.284], [14.12, 4.128, 6.15], [12.249, 2.294, 13.855], [1.06, 0.836, 5.67], [2.149, 14.34, 1.119], [11.994, 12.1, 9.508], [1.184, 9.314, 1.445], [6.08, 6.387, 14.063], [1.735, 1.881, 12.548], [2.94, 7.987, 12.864], [5.257, 3.251, 12.184], [8.767, 8.58, 13.756], [13.606, 12.318, 1.47], [13.9, 13.573, 12.599], [9.061, 4.942, 12.293], [12.457, 7.689, 14.276]], "Sn": [[0.466, 8.157, 13.759], [8.106, 3.413, 1.47], [9.522, 11.661, 4.907], [9.258, 7.349, 11.429], [13.948, 9.055, 6.824], [1.368, 11.981, 14.308], [4.802, 8.188, 6.965], [6.55, 11.05, 10.298], [7.891, 7.004, 4.886], [9.454, 0.036, 8.872], [3.925, 12.964, 2.863], [10.862, 3.932, 10.748], [6.14, 2.242, 10.014], [14.249, 3.465, 12.768], [12.838, 11.277, 11.775]]}}, "run_times": ["melt and quench on a learned NEP in LAMMPS, and an anneal on PET-MAD-S 1.6, 6 runs (98 to 102 atoms): 732 to 770 s each on 4 vCPUs (Intel Xeon).", "r²SCAN+rVV10 relaxation in VASP, 6 runs (98 to 102 atoms): 496 to 1,951 s each on 16 vCPUs (AMD EPYC, Intel Xeon).", "r²SCAN response to a field in VASP, 4 runs (98 to 102 atoms): 1,419 to 1,893 s each on 16 vCPUs (AMD EPYC, Intel Xeon).", "r²SCAN+rVV10 force constants in VASP, 4 runs (98 to 102 atoms): 407 to 621 s each on 16 vCPUs (AMD EPYC, Intel Xeon).", "r²SCAN+rVV10 elastic constants in VASP, 6 runs (98 to 102 atoms): 607 to 1,223 s each on 16 vCPUs (AMD EPYC, Intel Xeon).", "HSE06 levels in VASP, 4 runs (98 to 102 atoms): 157 to 455 s each on 16 vCPUs (AMD EPYC, Intel Xeon).", "r²SCAN optical spectrum in VASP, 4 runs (98 to 102 atoms): 497 to 1,010 s each on 16 vCPUs (AMD EPYC)."]}